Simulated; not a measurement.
{"formula": "LaMnCo2", "space_group": "R-3m", "property": "magnetocrystalline anisotropy and orbital moments", "method": {"name": "r²SCAN with spin–orbit coupling, in the projected form, by second variation, summed by tetrahedra", "program": "dft", "known_error": "On 20 ferromagnetic metals in our tests, given their measured structures and orders, it had the measured easy direction for 16 and the anisotropy constant within a factor of two for 10, but another order can reverse its sign. r²SCAN has no unique form for spins that can tilt. On 60 random magnets with small cells, in the DFT code but with smearing, older PAW data and coarser k-meshes, the spin–orbit part in its multicollinear form, which we trust less, differed from the projected form's by a median of 21%, and had the other sign for 6. In the projected form, second variation came within 10% of self-consistent runs for 56 of the 58 of those that had both."}, "notes": ["These values belong to the calculated collinear order, which may well not be the real one, and another order would have others.", "The anisotropy is for 0 K, and includes the dipolar energy. We haven't tested the orbital moments against measurements.", "The remaining notes are on the crystal's structure and ground state.", "r²SCAN puts the magnetic metals Cr, Fe and Co too low in energy beside many of their compounds, so one that has been made can seem unstable, most of all where that element is among its competing phases.", "r²SCAN can give a metal moments that are too large, or that the real one lacks, and can choose the wrong order."], "structure": {"cell": {"a": 4.254, "c": 15.083}, "sites": [["La", "3a", 0, 0, 0], ["Mn", "3b", 0, 0, 0.5], ["Co", "6c", 0, 0, 0.1818]], "relaxed_in": "r²SCAN", "starting_structure": "a calculated one from the Alexandria database"}, "values": {"anisotropy_constant_MJ_per_m3": 1.46, "anisotropy_energy_meV_per_magnetic_atom": 0.24, "easy_axis": "c", "direction_is_clear_of_the_k_point_error": true, "orbital_moments_μB": {"spins along c": {"Mn": 0.036, "Co": 0.081}, "spins along a": {"Mn": -0.003, "Co": 0.078}}}, "ground_state": {"method": "r²SCAN", "program": "dft", "energy_above_hull_meV_per_atom": 219, "magnetic_order": "antiferromagnetic"}, "notes_on_the_results": {"notes": ["In the calculated order, spins are parallel out to 4.25 Å, and opposed in all of the Co–Mn pairs at 4.80 Å and in none at 4.92 Å. The real crystal's pattern can be another.", "Spin–orbit coupling is added to the collinear state by second variation. In r²SCAN the spin moments within atomic spheres are Mn ±3.52, Co ±1.70 μB. The magnetic atoms are taken to be those of Mn and Co.", "The easy axis is c. Spins at right angles to it, along a, cost 0.239 meV per magnetic atom more, so K = 1.46 MJ/m³, to within about 0.22 from the k-points and how they are summed.", "In meV per magnetic atom, the energy along a less that along c is made of +0.302 from spin–orbit coupling in second variation with smearing, +0.073 from removing the smearing and −0.137 from the dipolar fields between the atoms (without a sample's shape). Half the change in each element's spin–orbit energy is La −0.120, Mn +0.206, Co +0.219. That splits what two elements cause together equally between them, and would add up to the first part if second order were exact.", "Orbital moments are means over a site's atoms, projected on orthogonalised (Löwdin) atomic orbitals, in second variation, and positive where parallel to the atom's spin.", "The dipolar part is summed over the spin density of the run without spin–orbit coupling. It leaves out each atom's field on itself, taking an atom to be all the points that lie nearest to it. With touching spheres as the atoms, it would be −0.136 meV per magnetic atom, in place of −0.137.", "In its projected form, r²SCAN sees the spin density only along the direction that is being tested, so a tilt of the spins away from that direction has no exchange field.", "The finest k-mesh has 10,584 points. The directions' energies are summed on it by tetrahedra, which have no smearing but converge more slowly with the k-mesh. The density, the spin and orbital moments and the elements' shares have a Gaussian smearing of 0.1 eV. The PAW data and the cutoff, of 561 eV, are the defaults of the DFT code."]}, "run_times": {"this_property": ["r²SCAN single point (8 atoms, 392 k-points, spin-polarised): 38 s on 4 vCPUs (Intel Xeon).", "NumPy and SciPy, dipolar sum over the spin density: 4 s on 4 vCPUs (Intel Xeon).", "r²SCAN single point with force-theorem magnetic anisotropy, continued from the converged state, 3 runs (8 atoms, 392 k-points, spin-polarised): from 94 s to 26 min (10,584-point k-mesh for the non-self-consistent bands) on 4 vCPUs (Intel Xeon), summing to 34 min.", "Together these used 2.3 vCPU-hours."]}}